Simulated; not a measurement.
{"material": "amorphous Ge₂₈Se₃₆Te₃₆", "family": "selector and phase-change alloys", "design": {"base": "Te", "second": "Ge", "second_percent": 28, "third": "Se", "third_percent": 36, "fourth": null, "fourth_percent": 0}, "nominal_atomic_percent": {"Ge": 28.0, "Se": 36.0, "Te": 36.0}, "method": "One cell of this glass, which learned potentials quenched from the melt and DFT then relaxed. One cell's values scatter about the glass's. The melts were cooled under a load, which was chosen to bring six trial glasses near their measured densities. So fast a quench leaves more disorder than a real glass has, and the composition may really crystallise or unmix. VASP then calculated the cells in r²SCAN+rVV10 at one k-point, without spin. A cell counts as relaxed if no force is over 0.15 eV/Å. A learned potential proposes how the ions follow a strain or a field, and directions in which it slides are pinned. That can leave one cell's modulus a fifth too high. The moduli are Voigt's averages, an upper bound. Neighbours are counted within 0.4 Å of the sum of their covalent radii but not across four-membered rings, and their means are over the atoms. The mean bond length averages each kind of bond's median. The formation energy is from the elements' crystals and molecules, whose runs had their own cutoff and k-meshes, with no correction. The electrons' responses are plain r²SCAN's. The spectrum is of independent electrons on a finer mesh, with the empty bands raised by HSE06's shift. Tauc's line is fitted where α is 100,000 to 400,000 per cm. The index is at 1550 nm, from that spectrum alone. The index leaves out the defects' absorption, below the Tauc gap or under 0.25 eV in r²SCAN. A nearly gapless cell's index can be a fifth from the others'.", "check_against_measurements": {"summary": "Against measurements on chalcogenide films and glasses, this method's mean error, and its root-mean-square error in a change, were: density 3% low and 4% (32 cases, and 1 with no value); Young's modulus 14% low and 20% (32 cases); index 7% high and 11% (18 cases); dielectric constant κ 4% high and 24% (8 cases, and 2 with no value); Tauc gap 22% low and 29% (27 cases). Over amorphous materials of all sorts, they were 1% high and 2% for 50 bond lengths, and 1% high and 13% for 53 coordination numbers. Between like materials the Tauc gap did no better than predicting no change. There were too few cases to judge dielectric constant κ. No formation energy or thermal conductivity was compared.", "properties": {"density": {"bar": "met", "least_change_taken_as_resolved": "10%"}, "Young's modulus": {"bar": "missed, with an error in a change of 20%, against a bar of 13% and 44% for predicting no change", "least_change_taken_as_resolved": "22%"}, "refractive index": {"bar": "missed, with an error in a change of 11%, against a bar of 3.5% and 22% for predicting no change", "least_change_taken_as_resolved": "13%"}, "mean bond length": {"bar": "missed, with an error in a change of 2.7% among films, against a bar of 2% and 22% for predicting no change", "least_change_taken_as_resolved": "4%"}, "mean coordination number": {"bar": "missed, with an error in a change of 13% (15% among films), against a bar of 10% and 69% for predicting no change", "least_change_taken_as_resolved": "17%"}}, "failed": {"Tauc gap, between like materials": "an error in a change of 29%, against a bar of 9% and 24% for predicting no change"}}, "atoms_in_the_cell": {"Ge": 28, "Se": 36, "Te": 36}, "density_g_per_cm3": 4.745, "youngs_modulus_gpa": 15.994, "mean_coordination": 2.6, "mean_bond_length_angstrom": 2.521, "formation_energy_ev_per_atom": -0.067, "static_dielectric_constant": 15.85, "refractive_index": 3.164, "tauc_gap_ev": 1.042, "bulk_modulus_gpa": 14.931, "shear_modulus_gpa": 6.052, "electronic_dielectric_constant": 9.246, "hse06_gap_between_levels_at_gamma_ev": 1.13, "failures": [], "structure_from_the_learned_potential": {"cubic_cell_side_angstrom": 14.743, "positions_angstrom": {"Ge": [[8.489, 9.845, 5.11], [1.561, 11.373, 7.313], [0.255, 6.55, 0.635], [14.48, 13.998, 5.68], [8.462, 12.704, 13.726], [4.698, 0.782, 2.96], [9.806, 6.255, 4.226], [8.425, 4.882, 9.461], [5.902, 14.206, 8.831], [1.849, 14.409, 2.988], [1.496, 14.515, 12.79], [9.294, 14.227, 10.134], [6.567, 6.566, 4.139], [7.108, 3.295, 3.206], [1.914, 8.267, 9.243], [1.672, 6.027, 5.492], [5.825, 7.423, 9.593], [10.092, 3.929, 12.467], [6.476, 9.917, 2.401], [5.062, 11.091, 8.943], [0.36, 4.13, 8.619], [11.301, 11.649, 12.02], [8.34, 0.35, 1.974], [3.081, 1.745, 10.366], [11.466, 2.745, 9.336], [14.664, 10.976, 13.15], [9.932, 9.746, 3.138], [11.527, 11.37, 5.685]], "Se": [[5.097, 8.13, 3.241], [5.144, 2.699, 1.615], [2.658, 10.737, 9.377], [4.82, 10.707, 0.905], [8.029, 3.523, 11.361], [13.542, 12.278, 11.48], [2.001, 14.384, 10.481], [1.615, 13.752, 7.147], [14.268, 10.475, 8.104], [2.579, 1.677, 13.804], [11.976, 4.334, 11.031], [5.155, 12.652, 7.155], [9.399, 5.942, 13.497], [2.577, 10.254, 5.447], [8.151, 0.045, 8.159], [9.661, 3.514, 7.961], [11.05, 11.81, 3.365], [0.479, 12.611, 3.852], [3.773, 7.338, 10.69], [7.483, 7.794, 11.258], [7.69, 10.736, 12.88], [8.547, 9.514, 1.244], [8.175, 5.935, 2.451], [11.106, 9.319, 12.481], [14.73, 4.983, 2.435], [2.941, 1.134, 4.51], [9.488, 10.955, 6.893], [10.012, 11.959, 10.058], [6.683, 11.18, 4.404], [13.14, 6.382, 13.916], [7.458, 13.09, 1.115], [10.833, 12.812, 14.027], [11.381, 0.575, 10.306], [6.04, 9.137, 7.92], [3.737, 13.724, 1.715], [6.251, 5.286, 8.564]], "Te": [[13.235, 9.38, 6.027], [5.234, 4.537, 4.954], [9.446, 7.255, 9.746], [3.157, 7.999, 6.515], [0.471, 8.655, 12.039], [7.834, 0.05, 12.216], [14.077, 1.734, 4.799], [8.189, 7.378, 6.112], [14.294, 0.599, 2.036], [2.083, 5.598, 13.792], [3.989, 6.759, 0.659], [12.203, 13.538, 6.839], [10.794, 4.008, 4.93], [13.587, 6.194, 8.124], [0.879, 8.997, 1.478], [11.025, 6.37, 0.649], [4.689, 1.847, 12.399], [4.959, 8.901, 13.841], [12.756, 8.476, 10.765], [13.84, 5.622, 5.382], [14.336, 2.529, 0.041], [11.748, 7.948, 3.548], [4.594, 1.693, 8.261], [11.038, 3.261, 2.176], [1.23, 3.561, 10.983], [10.518, 2.001, 14.118], [2.584, 4.438, 7.335], [6.937, 0.436, 4.213], [13.621, 2.07, 7.904], [6.042, 12.588, 10.905], [7.767, 2.329, 0.323], [2.581, 4.912, 3.308], [13.441, 10.439, 0.697], [10.764, 0.551, 2.882], [2.175, 12.141, 13.672], [13.728, 0.323, 13.187]]}}, "structure_relaxed_by_dft": {"cubic_cell_side_angstrom": 14.909, "positions_angstrom": {"Ge": [[8.727, 9.87, 5.098], [1.582, 11.414, 7.43], [0.252, 6.906, 0.532], [14.684, 14.1, 5.829], [8.549, 12.779, 13.918], [4.7, 0.83, 2.992], [9.871, 6.472, 3.181], [8.614, 4.907, 9.579], [5.95, 14.273, 9.008], [1.851, 14.612, 3.111], [1.448, 14.776, 13.06], [9.358, 14.452, 10.28], [6.454, 6.583, 3.937], [7.043, 3.474, 3.106], [1.99, 8.325, 9.311], [1.498, 6.027, 5.557], [6.002, 7.476, 9.503], [10.144, 3.866, 12.642], [6.566, 10.034, 2.496], [5.242, 11.083, 8.989], [0.456, 4.151, 8.791], [11.42, 11.894, 12.149], [8.343, 0.266, 2.105], [3.095, 1.731, 10.584], [11.645, 2.79, 9.554], [14.803, 11.243, 13.364], [10.154, 9.924, 3.155], [11.714, 11.477, 5.666]], "Se": [[5.05, 8.391, 3.421], [5.124, 2.705, 1.603], [2.774, 10.783, 9.433], [5.039, 10.857, 0.851], [8.132, 3.483, 11.434], [13.681, 12.576, 11.709], [1.838, 14.628, 10.717], [1.679, 13.804, 7.259], [14.437, 10.508, 8.068], [2.586, 1.738, 14.065], [12.117, 4.308, 11.336], [5.25, 12.753, 7.273], [9.658, 5.821, 13.932], [2.646, 10.324, 5.57], [8.188, 0.058, 8.313], [9.977, 3.619, 8.074], [11.137, 12.081, 3.403], [0.436, 12.811, 3.913], [3.928, 7.324, 10.567], [7.5, 7.802, 11.33], [7.911, 10.788, 13.021], [8.62, 9.32, 1.434], [7.34, 5.699, 1.941], [11.2, 9.537, 12.449], [14.733, 5.42, 2.361], [2.962, 1.196, 4.589], [9.77, 10.853, 6.955], [10.13, 12.202, 10.181], [6.943, 11.304, 4.468], [13.225, 7.04, 14.059], [7.567, 13.155, 1.156], [10.91, 12.997, 14.187], [11.482, 0.581, 10.421], [6.2, 9.182, 7.837], [3.69, 13.933, 1.779], [6.549, 5.351, 8.479]], "Te": [[13.454, 9.522, 5.77], [5.054, 4.688, 4.987], [9.67, 7.188, 10.185], [3.024, 8.012, 6.602], [0.361, 8.86, 12.252], [7.793, 14.849, 12.351], [14.297, 1.712, 5.093], [8.414, 7.294, 5.602], [14.47, 0.788, 2.264], [2.116, 5.846, 13.984], [3.85, 7.046, 0.876], [12.376, 13.601, 6.939], [10.577, 4.399, 4.799], [13.8, 6.2, 8.333], [1.08, 9.316, 1.268], [11.578, 5.623, 0.636], [4.684, 1.732, 12.61], [5.382, 8.862, 14.239], [12.967, 8.969, 10.726], [13.816, 5.683, 5.617], [14.576, 2.698, 0.244], [12.128, 8.299, 3.254], [4.618, 1.631, 8.492], [11.294, 2.976, 2.527], [1.461, 3.773, 11.144], [10.502, 1.816, 14.163], [2.569, 4.416, 7.328], [6.86, 0.278, 4.256], [13.889, 2.022, 8.292], [6.262, 12.577, 11.029], [7.887, 2.241, 0.41], [2.429, 5.049, 3.316], [13.63, 10.656, 0.708], [10.716, 0.384, 3.176], [2.14, 12.414, 13.97], [13.873, 0.525, 13.548]]}}, "run_times": ["melt and quench on a learned NEP in LAMMPS, and an anneal on PET-MAD-S 1.6, 6 runs (100 atoms): 1,349 to 1,398 s each on 4 vCPUs (AMD EPYC).", "r²SCAN+rVV10 relaxation in VASP, 6 runs (100 atoms): 503 to 2,168 s each on 16 vCPUs (AMD EPYC, Intel Xeon).", "r²SCAN response to a field in VASP, with no result, 2 runs: 100 to 101 s each on 16 vCPUs (AMD EPYC).", "r²SCAN+rVV10 elastic constants in VASP, 6 runs (100 atoms): 1,212 to 2,343 s each on 16 vCPUs (AMD EPYC).", "HSE06 levels in VASP, 4 runs (100 atoms): 173 to 261 s each on 16 vCPUs (AMD EPYC).", "r²SCAN optical spectrum in VASP, 4 runs (100 atoms): 747 to 1,306 s each on 16 vCPUs (AMD EPYC).", "r²SCAN response to a field in VASP, 2 runs (100 atoms): 1,309 to 4,167 s each on 16 vCPUs (AMD EPYC, Intel Xeon).", "r²SCAN+rVV10 force constants in VASP, 2 runs (100 atoms): 590 to 879 s each on 16 vCPUs (AMD EPYC)."]}